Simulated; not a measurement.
{"formula": "Cr5Al", "space_group": "Cmmm", "property": "magnetic ground state among collinear orders", "method": {"name": "r²SCAN", "program": "dft", "known_error": "On metals of V to Ni other than oxides and halides in our tests, it told rightly whether a magnet has a net moment or is an antiferromagnet in 82 of 96, made strong magnets' net moments 14% too large on average, and gave moments to 13 of 22 that have no magnetic order. Its competing phases and elements may have used any of our builds. Put on one zero, their energies agreed within 0.13 meV per atom in nine of ten, but about one magnetic run in fifty ended in another state."}, "notes": ["The moments are spins alone, and a site's is that within a sphere whose radius is about 0.4 of its atom's shortest bond.", "A label such as Cr1 counts that element's sites, in the structure's order.", "r²SCAN puts the magnetic metals Cr, Fe and Co too low in energy beside many of their compounds, so one that has been made can seem unstable, most of all where that element is among its competing phases.", "In our tests r²SCAN made most magnetic metals' net moments too large, a few by over half. A weak moment can be several times too large, and even a large one may not be real.", "r²SCAN's large moments on Cr made several metals' volumes over 5% too large in our tests."], "caution": "Some of these results are doubtful; see the notes after them.", "structure": {"cell": {"a": 4.22, "b": 12.638, "c": 2.994}, "sites": [["Cr", "2a", 0, 0, 0], ["Cr", "4i", 0, 0.3295, 0], ["Cr", "4j", 0, 0.1643, 0.5], ["Al", "2c", 0.5, 0, 0.5]], "relaxed_in": "r²SCAN", "starting_structure": "a calculated one from the Alexandria database"}, "values": {"magnetic_order": "ferrimagnetic", "kind_of_order_is_decided_in_this_method": true, "net_moment_μB_per_formula_unit": 2.99, "magnetisation_T": 0.44, "site_moments_μB": {"Cr1": 2.55, "Cr2": 2.63, "Cr3": -2.52, "Al": -0.04}, "list_of_orders": [{"order": "the ground state's order (spins opposed in all of the Cr1–Cr3 pairs at 2.56 Å, all of the Cr2–Cr3 pairs at 2.57 Å, all at 2.59 Å, none of the Cr2–Cr2 pairs at 2.91 Å and none of the Cr1–Cr1 pairs at 2.99 Å)", "energy_meV_per_magnetic_atom": 0}, {"order": "spins opposed in all of the Cr1–Cr3 pairs at 2.56 Å, none of the Cr2–Cr3 pairs at 2.57 Å, all at 2.59 Å, all of the Cr2–Cr2 pairs at 2.91 Å and none of the Cr1–Cr1 pairs at 2.99 Å", "energy_meV_per_magnetic_atom": 277}, {"order": "spins opposed in all of the Cr1–Cr3 pairs at 2.56 Å, all of the Cr2–Cr3 pairs at 2.57 Å, half at 2.59 Å, half of the Cr2–Cr2 pairs at 2.91 Å and none of the Cr1–Cr1 pairs at 2.99 Å", "energy_meV_per_magnetic_atom": 342}]}, "ground_state": {"method": "r²SCAN", "program": "dft", "energy_above_hull_meV_per_atom": 19}, "notes_on_the_results": {"notes": ["By their coarse meshes of k-points, the list's energies can be several meV off.", "Spins are opposed in all of the Cr1–Cr3 pairs at 2.56 Å and in all of the Cr2–Cr3 pairs at 2.57 Å.", "This is the lowest state found from 30 collinear starts. The list's distances and energies, per Cr, are from rougher runs with fewer k-points, on the structure relaxed from parallel spins. Some spins of a parallel start turned over by themselves, so there is no relaxed parallel state to compare with. The list leaves out further states, from +449 up.", "The minority spin has a gap of 0.08 eV, with the Fermi level within 0.05 eV of its upper edge."]}}